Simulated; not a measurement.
{"formula": "ZnS2", "space_group": "Pa-3", "property": "surface energy and band edges", "of": {"face": "(1 0 0)", "termination": "S, with Zn at 0.60 Å beneath it as cut"}, "method": {"name": "r²SCAN on a slab, with HSE06 for the band edges that are marked so", "program": "dft", "known_error": "In our tests on ten faces, ionisation energies were on average 0.4 eV off in HSE06 and 0.8 in r²SCAN, and up to 1.1 and 1.7 too low (MgO), and seven faces' affinities 0.3 and 0.4 eV off on average, and up to 0.9 and 1.2; the surface energy is untested."}, "notes": ["The cut breaks 11.3 Zn–S (2.52 Å) bonds per nm², for the two new faces together.", "The slab is bare and stoichiometric. A learned potential (PET-OMat) chose its cut and starting positions, from which r²SCAN relaxed it, with its middle held. A reconstruction may have been missed.", "The remaining notes are on the crystal's structure and ground state.", "The gap in r²SCAN is typically 20 to 30% too narrow, by our tests."], "structure": {"cell": {"a": 5.949}, "sites": [["Zn", "4a", 0, 0, 0], ["S", "8c", 0.3994, 0.3994, 0.3994]], "relaxed_in": "r²SCAN", "starting_structure": "a calculated one from the Materials Project", "slab": {"atoms": 36, "thickness_A": 17.8, "surface_cell": {"a": 5.95, "b": 5.95, "gamma": 90.0}}}, "values": {"surface_energy_J_per_m2": 0.32, "ionisation_energy_eV": 5.28, "electron_affinity_eV": 3.47, "ionisation_energy_hse06_eV": 5.69, "electron_affinity_hse06_eV": 3.19, "gap_at_face_eV": 1.81, "tensile_surface_stress_averaged_over_directions_N_per_m": 1.7, "outer_atoms_move_out_from_slab_middle_A": {"S": 0.09}}, "ground_state": {"method": "r²SCAN", "program": "dft", "energy_above_hull_meV_per_atom": 145, "magnetic_order": "none"}, "run_times": {"this_property": ["The learned potential PET-OMat, first guess at the structure, which DFT may not use (12 atoms): 9 s on 4 vCPUs (AMD EPYC).", "The learned potential PET-OMat, screening and relaxations of candidate slabs, 3 runs (at most 128 atoms): from 62 s (1 face) to 7.9 min (9 faces) on 16 vCPUs, summing to 11 min.", "r²SCAN relaxation in a fixed cell, 8 runs (cell with vacuum): from 8 s (24 atoms, 9 k-points, 5 steps) to 47 s (72 atoms, 6 k-points, 8 steps) on 16 vCPUs (AMD EPYC), summing to 3.3 min.", "r²SCAN single point, 8 runs: from 9 s (12 atoms, 72 k-points) to 46 s (36 atoms, 16 k-points, cell with vacuum) on 4 vCPUs (AMD EPYC), summing to 3.2 min.", "r²SCAN single point, 8 runs (cell with vacuum): from 10 s (36 atoms, 6 k-points) to 36 s (60 atoms, 12 k-points) on 16 vCPUs (AMD EPYC), summing to 3.4 min.", "r²SCAN single point with band energies, 4 runs (cell with vacuum): from 53 s (36 atoms, 16 k-points, bands at 28 k-points) to 1.9 min (72 atoms, 8 k-points, bands at 18 k-points) on 16 vCPUs (AMD EPYC), summing to 5.5 min.", "r²SCAN single point with band energies, 2 runs (12 atoms, bands at 1 k-point): 6 s (54 k-points) and 6 s (32 k-points) on 4 vCPUs (AMD EPYC).", "HSE06 single point with band energies (12 atoms, 54 k-points, bands at 1 k-point): 16 s on 16 vCPUs (AMD EPYC).", "HSE06 single point, 4 runs (cell with vacuum): from 27 s (24 atoms, 9 k-points) to 66 s (48 atoms, 3 k-points) on 16 vCPUs (AMD EPYC), summing to 3.5 min.", "Together these used 7.4 vCPU-hours.", "These runs were for 4 cuts of its faces together."]}}